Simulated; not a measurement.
{"formula": "Li2AgPb", "space_group": "F-43m", "property": "plasma frequency and Fermi velocity", "method": {"name": "r²SCAN", "program": "The DFT code and BoltzTraP2 26.3.1", "known_error": "In our tests on 28 metals, its plasma frequencies missed the measured ones by 13% in the median and were mostly too high, most of all in the magnets Fe and FeSn, at 1.7 and 2.6 times the measured."}, "notes": ["BoltzTraP2 interpolated the bands from 104 irreducible k-points. The sums over the Fermi surface are at 300 K, without spin–orbit coupling. The plasma frequency is Drude's, unscreened. All electrons are taken to have one mean free path λ, which isn't calculated. Correlations that make electrons heavier are left out."], "caution": "The crystal's structure or ground state is in some doubt; see the notes after the results.", "values": {"plasma_frequency_eV": 6.47, "rms_fermi_velocity_1e5_m_per_s": 10.7, "resistivity_times_mean_free_path_1e-16_ohm_m2": 12.8}, "structure": {"cell": {"a": 6.69}, "sites": [["Li", "4a", 0, 0, 0], ["Li", "4c", 0.25, 0.25, 0.25], ["Ag", "4b", 0.5, 0.5, 0.5], ["Pb", "4d", 0.75, 0.75, 0.75]], "relaxed_in": "r²SCAN", "starting_structure": "a measured one from the Crystallography Open Database"}, "ground_state": {"method": "r²SCAN", "program": "dft", "energy_above_hull_meV_per_atom": 0, "magnetic_order": "none"}, "notes_on_the_results": {"notes": ["On their own k-mesh, these sums have 0.26 states per eV and atom at the Fermi level.", "The remaining notes are on the crystal's structure and ground state.", "Learned potentials relaxed some other structures of this formula and put them higher, and DFT didn't calculate them, so one may still be lower."]}, "run_times": {"this_property": ["r²SCAN single point with band energies, 3 runs (4 atoms, 9×9×9 k-mesh): from 6 s (bands at 45 k-points) to 13 s (bands at 320 k-points) on 4 vCPUs (AMD EPYC), summing to 27 s.", "BoltzTraP2, band interpolation and Boltzmann transport, 2 runs (4 atoms, 3 bands): 8 s (45 irreducible k-points) and 8 s (104 irreducible k-points) on 4 vCPUs (AMD EPYC).", "Together these used 2.9 vCPU-minutes."]}}